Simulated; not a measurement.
{"material": "P-31m Ta₂N(10-10) on Pm-3n Nb₃Au(110)", "family": "joints between two conductors", "design": {"substrate": "Nb3Au", "film": "Ta2N", "fit": 1}, "method": "One abrupt interface between two stoichiometric slabs in vacuum, at 0 K, with the film strained to the substrate. Indices are on the axes of each space group's standard setting. Each crystal was relaxed beforehand in r²SCAN+rVV10 in VASP. The learned potential PET-MAD ranked its faces and endings, and with D3 chose the arrangement, and but for magnetic metals and some other magnets set the film's thinning and inner displacements and each slab's far face, which DFT holds as they are. r²SCAN+rVV10 in our DFT code (PAW, 480 eV, dipole correction) relaxed up to 6 Å on each side of the interface, and the same atoms of each slab alone, for up to three pairs of endings. The values are those of the pair with the highest work of separation less the cost of its two cuts, which is the potential's less what the bare slabs gain in DFT.", "check_against_measurements": {"summary": "The works were compared with published values for 30 pairs. The 6 pairs of solid elements, whose values rest on estimated surface energies, were 0.27 J/m² off (root mean square), but the 24 of a metal on a carbide, nitride or boride, mostly measured as liquid drops and then raised by 28% (the median by which the solid metals' calculated surface energies exceed their liquids' measured surface tensions), were 1.3 J/m² too high on average, and their differences hardly beat predicting none (1.15 against 1.26 J/m²). The work functions of 41 faces, nearly all of elements, were 0.31 eV off, and 0.11 eV too low on average. Works between other compounds, and the distance, are unchecked. About a fifth of the library was added after this comparison: most of its magnets, ordered alloys and semimetals, every crystal of over 24 atoms, and those with Pr, Nd or a noble gas.", "properties": {"work of separation": {"bar": "missed, with an error in a change of 1.18 J/m², against a bar of 0.45 and 1.44 for predicting no change", "least_change_taken_as_resolved": "1.45 J/m²"}, "contact potential": {"bar": "missed, with an error in a change of 0.41 eV, against a bar of 0.30 and 0.82 for predicting no change", "least_change_taken_as_resolved": "0.45 eV"}}}, "warnings": ["Nothing tests how far the two crystals would react in time, or whether this interface could be grown. Other faces, endings or oxygen contents can give very different values."], "caution": "Some of these results are doubtful; see the notes after them.", "substrate": {"formula": "Nb3Au", "space_group": "Pm-3n", "lattice_lengths_A": [5.203, 5.203, 5.203], "face": "(110)", "cells_in_the_ending": 1, "outer_planes_before_relaxing": "Nb₂, Nb₂ at 0.9 Å, Au₂ at 1.8 Å, Nb₂ at 2.8 Å", "on_the_relaxed_bare_face": "each element's outermost atom lies at a depth of 0.0 Å for Nb and 1.4 Å for Au", "bare_work_function_eV": 4.17}, "film": {"formula": "Ta2N", "space_group": "P-31m", "lattice_lengths_A": [5.279, 5.279, 4.923], "face": "(10-10)", "cells_in_the_ending": 1, "outer_planes_before_relaxing": "Ta₂N, Ta₂N at 1.5 Å", "on_the_relaxed_bare_face": "each element's outermost atom lies at a depth of 0.0 Å for N and 0.1 Å for Ta", "note": "The lattice lengths are the unstrained crystal's, and the bare levels the strained film's.", "bare_work_function_eV": 4.25}, "fit": "3 cells of Ta₂N(10-10) on 2 of Nb₃Au(110), with [1-210] along [001], in 76.6 Å² and 145 atoms; the film is strained by −0.4% and −1.4% in the plane and +0.8% along its normal", "values": {"work_of_separation_J_per_m2": 4.73, "shortest_distance_across_A": 2.11, "contact_potential_eV": 0.09}, "standard_errors": {}, "definitions": {"work_of_separation_J_per_m2": "The energy to part the interface into two relaxed slabs, with the film still strained.", "shortest_distance_across_A": "The shortest distance between an atom of the substrate and one of the film.", "contact_potential_eV": "The film's work function less the substrate's, on the bare faces that join."}, "search": ["the learned potential PET-MAD, with D3's dispersion, relaxed 30 placings of 3 pairs of endings, and has a work of separation of 4.94 J/m² for this one", "Nb₃Au ends, before relaxing and in one cell of its face, in Nb₂, Nb₂ at 0.9 Å, Au₂ at 1.8 Å, Nb₂ at 2.8 Å", "Ta₂N ends, before relaxing and in one cell of its face, in Ta₂N, Ta₂N at 1.5 Å"], "other_endings": ["in the same DFT with Nb₃Au ending in Au, Nb₂ at 0.9 Å, Nb₂ at 1.8 Å, Nb₂ at 2.8 Å (the cut goes through a plane of Au₂, and leaves it partly filled, with Au), which ranks 0.51 J/m² behind: contact potential −0.17 eV and work of separation 4.23 J/m², with a bare work function of 4.42 eV for Nb₃Au and N–Nb nearest across (its joined cell's furthest atom, of Nb, moved 1.83 Å; less sure, for a rearranged joined cell)", "in the same DFT with Nb₃Au ending in Nb₂, Au₂ at 0.9 Å, Nb₂ at 1.8 Å, Nb₂ at 2.8 Å, which ranks 0.53 J/m² behind: contact potential +0.36 eV and work of separation 4.21 J/m², with a bare work function of 3.90 eV for Nb₃Au and N–Nb nearest across (its joined cell's furthest atom, of Nb, moved 0.86 Å)"], "bonding": "shortest distance across 2.11 Å (N–Nb, the film's atom first); contacts within 1.17 times their covalent radii and 0.7 Å of both atoms' shortest: N–Nb 6.5 per nm² at 2.11–2.22 Å, Ta–Nb 9.1 per nm² at 2.51–3.17 Å, Ta–Au 3.9 per nm² at 3.26–3.56 Å", "structure": {"cell_A": [[5.203, 0.0, 0.0], [0.0, 14.717, 0.0], [0.0, 0.0, 40.32]], "symbols": "Nb Nb Au Au Nb Nb Nb Nb Nb Nb Au Au Nb Nb Nb Nb Nb Nb Au Au Nb Nb Nb Nb Nb Nb Au Au Nb Nb Nb Nb Nb Nb Au Au Nb Nb Nb Nb Nb Nb Au Au Nb Nb Nb Nb Nb Nb Au Au Nb Nb Nb Nb Nb Nb Au Au Nb Nb Nb Nb Ta Ta N Ta Ta N Ta Ta N Ta Ta N Ta Ta N Ta Ta N Ta Ta N Ta Ta N Ta Ta N Ta Ta N Ta Ta N Ta Ta N Ta Ta N Ta Ta N Ta Ta N Ta Ta N Ta Ta N Ta Ta N Ta Ta N Ta Ta N Ta Ta N Ta Ta N Ta Ta N Ta Ta N Ta Ta N Ta Ta N Ta Ta N", "substrate_atoms": 64, "positions_from_the_learned_potential_A": [[2.61, 1.03, 6.52], [0.01, 2.64, 6.52], [0.0, 14.65, 7.19], [2.61, 3.74, 7.18], [2.6, 6.49, 8.09], [0.0, 4.54, 8.1], [1.31, 1.84, 9.04], [3.91, 1.84, 9.03], [2.61, 4.65, 9.88], [0.0, 6.39, 9.89], [0.0, 3.68, 10.85], [2.6, 0.0, 10.85], [2.6, 2.76, 11.76], [0.0, 0.92, 11.76], [1.3, 5.52, 12.68], [3.9, 5.52, 12.68], [2.6, 0.92, 13.6], [0.0, 2.76, 13.6], [0.0, 0.0, 14.52], [2.6, 3.68, 14.52], [2.61, 6.46, 15.55], [5.2, 4.73, 15.34], [1.19, 1.89, 16.23], [3.8, 1.75, 16.27], [2.46, 4.59, 17.28], [0.08, 6.55, 17.4], [4.98, 3.68, 17.83], [2.3, 14.7, 18.06], [2.65, 2.53, 18.92], [4.54, 0.97, 19.81], [0.78, 3.72, 20.19], [4.06, 5.66, 19.99], [2.61, 8.39, 6.52], [0.01, 9.99, 6.52], [0.0, 7.29, 7.19], [2.61, 11.1, 7.18], [2.6, 13.85, 8.09], [0.0, 11.9, 8.1], [1.31, 9.2, 9.04], [3.91, 9.2, 9.03], [2.61, 12.0, 9.88], [0.0, 13.75, 9.89], [0.0, 11.04, 10.85], [2.6, 7.36, 10.85], [2.6, 10.12, 11.76], [0.0, 8.28, 11.76], [1.3, 12.88, 12.68], [3.9, 12.88, 12.68], [2.6, 8.28, 13.6], [0.0, 10.12, 13.6], [0.0, 7.36, 14.52], [2.6, 11.04, 14.52], [2.58, 13.78, 15.41], [5.2, 11.95, 15.5], [1.36, 9.12, 16.38], [3.99, 9.14, 16.5], [2.65, 11.83, 17.17], [5.0, 13.9, 17.27], [0.23, 10.98, 18.34], [2.6, 7.26, 18.36], [2.9, 9.85, 19.1], [0.33, 8.42, 19.66], [0.84, 13.5, 20.14], [3.45, 12.62, 19.4], [1.58, 1.27, 33.64], [3.4, 3.36, 33.65], [5.09, 2.31, 33.8], [0.78, 3.55, 32.25], [4.21, 1.07, 32.24], [2.49, 14.58, 32.31], [3.34, 3.56, 30.71], [1.64, 1.06, 30.7], [5.09, 2.31, 30.71], [4.23, 1.07, 29.17], [0.75, 3.56, 29.17], [2.49, 2.31, 29.18], [3.36, 3.55, 27.64], [1.62, 1.08, 27.64], [5.09, 14.58, 27.64], [0.77, 3.57, 26.12], [4.24, 1.08, 26.13], [2.5, 2.32, 26.12], [1.64, 1.08, 24.62], [3.37, 3.59, 24.6], [5.1, 2.31, 24.61], [0.79, 3.53, 23.1], [4.29, 1.08, 23.04], [2.51, 14.64, 23.13], [3.4, 3.46, 21.63], [1.73, 1.12, 21.55], [5.16, 2.28, 21.5], [1.58, 6.18, 33.64], [3.4, 8.26, 33.65], [5.09, 7.21, 33.8], [0.78, 8.46, 32.25], [4.21, 5.98, 32.24], [2.49, 4.77, 32.31], [3.34, 8.47, 30.71], [1.64, 5.97, 30.7], [5.09, 7.22, 30.71], [4.23, 5.97, 29.17], [0.75, 8.46, 29.17], [2.49, 7.22, 29.18], [3.36, 8.45, 27.64], [1.62, 5.98, 27.64], [5.09, 4.77, 27.64], [0.75, 8.48, 26.06], [4.22, 5.99, 26.1], [2.48, 7.24, 26.07], [1.6, 5.99, 24.56], [3.33, 8.47, 24.51], [5.07, 7.24, 24.54], [0.67, 8.44, 22.89], [4.18, 6.0, 23.0], [2.48, 4.79, 23.04], [3.21, 8.31, 21.41], [1.53, 5.99, 21.5], [4.97, 7.14, 21.31], [1.58, 11.08, 33.64], [3.4, 13.17, 33.65], [5.09, 12.12, 33.8], [0.78, 13.36, 32.25], [4.21, 10.88, 32.24], [2.49, 9.67, 32.31], [3.34, 13.37, 30.71], [1.64, 10.87, 30.7], [5.09, 12.12, 30.71], [4.23, 10.88, 29.17], [0.75, 13.37, 29.17], [2.49, 12.12, 29.18], [3.36, 13.36, 27.64], [1.62, 10.89, 27.64], [5.09, 9.67, 27.64], [0.76, 13.34, 26.12], [4.22, 10.85, 26.07], [2.48, 12.08, 26.08], [1.63, 10.84, 24.51], [3.38, 13.36, 24.63], [5.09, 12.06, 24.55], [0.79, 13.38, 23.12], [4.22, 10.86, 22.91], [2.45, 9.66, 22.9], [3.4, 13.31, 21.78], [1.57, 10.89, 21.38], [5.13, 12.16, 21.52]], "relaxed_positions_A": [[2.61, 1.03, 6.52], [0.01, 2.64, 6.52], [0.0, 14.65, 7.19], [2.61, 3.74, 7.18], [2.6, 6.49, 8.09], [0.0, 4.54, 8.1], [1.31, 1.84, 9.04], [3.91, 1.84, 9.03], [2.61, 4.65, 9.88], [0.0, 6.39, 9.89], [0.0, 3.68, 10.85], [2.6, 0.0, 10.85], [2.6, 2.76, 11.76], [0.0, 0.92, 11.76], [1.3, 5.52, 12.68], [3.9, 5.52, 12.68], [2.6, 0.92, 13.6], [0.0, 2.76, 13.6], [0.0, 0.0, 14.52], [2.6, 3.68, 14.52], [2.6, 6.46, 15.56], [5.2, 4.7, 15.29], [1.21, 1.89, 16.26], [3.8, 1.76, 16.31], [2.5, 4.65, 17.3], [0.07, 6.61, 17.37], [5.07, 3.75, 17.8], [2.27, 14.79, 18.15], [2.78, 2.63, 18.96], [4.57, 0.97, 19.82], [0.76, 3.66, 20.22], [4.14, 5.63, 20.02], [2.61, 8.39, 6.52], [0.01, 9.99, 6.52], [0.0, 7.29, 7.19], [2.61, 11.1, 7.18], [2.6, 13.85, 8.09], [0.0, 11.9, 8.1], [1.31, 9.2, 9.04], [3.91, 9.2, 9.03], [2.61, 12.0, 9.88], [0.0, 13.75, 9.89], [0.0, 11.04, 10.85], [2.6, 7.36, 10.85], [2.6, 10.12, 11.76], [0.0, 8.28, 11.76], [1.3, 12.88, 12.68], [3.9, 12.88, 12.68], [2.6, 8.28, 13.6], [0.0, 10.12, 13.6], [0.0, 7.36, 14.52], [2.6, 11.04, 14.52], [2.59, 13.81, 15.42], [5.19, 11.93, 15.52], [1.34, 9.12, 16.44], [3.97, 9.17, 16.49], [2.62, 11.86, 17.14], [5.01, 13.92, 17.29], [0.29, 11.0, 18.44], [2.62, 7.27, 18.41], [3.0, 9.88, 19.13], [0.44, 8.45, 19.82], [0.78, 13.42, 20.17], [3.38, 12.64, 19.34], [1.64, 1.2, 33.66], [3.46, 3.29, 33.67], [5.15, 2.24, 33.82], [0.83, 3.48, 32.27], [4.26, 1.0, 32.27], [2.55, 14.51, 32.33], [3.4, 3.49, 30.73], [1.69, 0.99, 30.73], [5.15, 2.24, 30.73], [4.29, 1.0, 29.19], [0.81, 3.49, 29.19], [2.55, 2.24, 29.2], [3.42, 3.48, 27.66], [1.68, 1.01, 27.66], [5.15, 14.51, 27.66], [0.83, 3.51, 26.14], [4.3, 1.01, 26.14], [2.56, 2.26, 26.13], [1.71, 1.02, 24.62], [3.43, 3.52, 24.61], [5.16, 2.24, 24.62], [0.83, 3.49, 23.11], [4.35, 0.99, 23.07], [2.56, 14.57, 23.11], [3.41, 3.36, 21.63], [1.78, 1.06, 21.53], [5.2, 2.2, 21.56], [1.64, 6.11, 33.66], [3.46, 8.19, 33.67], [5.15, 7.14, 33.82], [0.83, 8.39, 32.27], [4.26, 5.91, 32.27], [2.55, 4.7, 32.33], [3.4, 8.4, 30.73], [1.69, 5.9, 30.73], [5.15, 7.15, 30.73], [4.29, 5.91, 29.19], [0.81, 8.39, 29.19], [2.55, 7.15, 29.2], [3.42, 8.39, 27.66], [1.68, 5.92, 27.66], [5.15, 4.7, 27.66], [0.8, 8.41, 26.09], [4.27, 5.91, 26.11], [2.54, 7.16, 26.1], [1.66, 5.93, 24.57], [3.38, 8.4, 24.53], [5.12, 7.17, 24.56], [0.74, 8.39, 22.96], [4.24, 5.92, 23.01], [2.53, 4.73, 23.04], [3.26, 8.28, 21.45], [1.6, 5.94, 21.48], [5.04, 7.11, 21.37], [1.64, 11.01, 33.66], [3.46, 13.1, 33.67], [5.15, 12.05, 33.82], [0.83, 13.29, 32.27], [4.26, 10.81, 32.27], [2.55, 9.6, 32.33], [3.4, 13.31, 30.73], [1.69, 10.8, 30.73], [5.15, 12.06, 30.73], [4.29, 10.81, 29.19], [0.81, 13.3, 29.19], [2.55, 12.06, 29.2], [3.42, 13.29, 27.66], [1.68, 10.82, 27.66], [5.15, 9.6, 27.66], [0.81, 13.28, 26.14], [4.27, 10.79, 26.1], [2.54, 12.02, 26.11], [1.68, 10.79, 24.54], [3.43, 13.31, 24.65], [5.14, 12.01, 24.6], [0.83, 13.33, 23.15], [4.28, 10.79, 22.97], [2.5, 9.61, 22.94], [3.42, 13.21, 21.78], [1.62, 10.85, 21.42], [5.18, 12.1, 21.61]], "largest_force_eV_per_A": 0.059}, "notes_on_the_results": {"warnings": ["The joined cell has rearranged, moving an atom of Nb in Nb₃Au by 2.0 Å, and another search could end elsewhere."]}, "run_times": ["structure search with the learned potential PET-MAD and D3 (145 atoms): 357 s on 16 vCPUs (AMD EPYC).", "r²SCAN+rVV10 relaxation of a slab in our DFT code, 7 runs (64 to 145 atoms): 121 to 890 s each on 16 vCPUs (AMD EPYC, Intel Xeon).", "r²SCAN+rVV10 single point of a slab in our DFT code, 7 runs (64 to 145 atoms): 41 to 293 s each on 16 vCPUs (AMD EPYC)."]}